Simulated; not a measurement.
{"formula": "CuGeF6", "space_group": "P-1", "property": "phonon spectrum", "method": {"name": "harmonic phonons by finite displacements in r²SCAN", "program": "The DFT code for the forces and phonopy 4.13 for the interpolation, with our own scripts for the force constants and sums", "known_error": "In our tests of r²SCAN on magnetic insulators, mostly with a U, the highest optical frequency at Γ, without any longitudinal shift, was typically 1% from the measured one and at worst 35% (17 crystals), and the entropy, which lacks the spins' part, up to 22% too low (4)."}, "notes": ["The force constants are from frozen waves at 8 distinct wavevectors, on a superlattice that is at least 9 Å across.", "The LO–TO splitting is from Born charges and ε∞ found by perturbation theory with PBEsol+U, on the crystal as relaxed in PBEsol+U, with a U of 7 eV on Cu, so the longitudinal modes and the highest frequency are less sure than the rest.", "The optical frequencies at Γ are without the shift of the longitudinal modes.", "The sums over the modes are given whether or not the crystal survives to each temperature, and leave out anharmonicity, thermal expansion and the spins' part.", "On a superlattice under 10 Å across the displacements at 0 K may be off by 5% or more.", "An instability between the calculated wavevectors could be missed, as could a weak one to a uniform strain.", "The Debye temperature is that of a Debye spectrum with the same mean frequency, and can lie far from the usual one, which rests on the sound waves.", "The dispersion's lines are in the reciprocal axes of the conventional cell, and run from Γ up to the wave that doubles the primitive cell. A point with * is interpolated, which is least sure for the lowest branches, and can make a real mode imaginary. At ζ = 0 the longitudinal modes have their shift for that direction. On a superlattice under 10 Å across, a low mode with * can be off by half or more, as one was in our test of HfVGe. Here the interpolation may well make the lowest modes too soft.", "Wavevectors q are in the reciprocal axes of the conventional cell.", "The remaining notes are on the crystal's structure and ground state.", "r²SCAN can choose the wrong magnetic order, or give one to a crystal that really has none."], "caution": "Some of these results are doubtful; see the notes after them.", "structure": {"cell": {"a": 4.829, "b": 4.955, "c": 5.164, "alpha": 63.11, "beta": 89.73, "gamma": 61.68}, "sites": [["Cu", "1a", 0, 0, 0], ["Ge", "1f", 0.5, 0, 0.5], ["F", "2i", 0.1356, 0.1262, 0.256], ["F", "2i", 0.2555, 0.1334, 0.7389], ["F", "2i", 0.4169, 0.4373, 0.2783]], "relaxed_in": "r²SCAN", "starting_structure": "a calculated one, made by putting other elements into a structure from the Materials Project or the Crystallography Open Database and relaxing it with the learned potential PET-OMat"}, "values": {"has_imaginary_modes": false, "highest_frequency_cm-1": 721, "optical_frequencies_at_gamma_cm-1": [120, 140, 155, 181, 207, 212, 214, 245, 277, 315, 319, 332, 338, 384, 390, 396, 495, 566, 574, 655, 658], "highest_longitudinal_frequency_at_gamma_cm-1": 721, "frequencies_at_zone_boundary_cm-1": {"q = (0, 1/2, 0)": [56, 61, 108, 116, 124, 141, 185, 205, 206, 218, 263, 294, 299, 318, 326, 337, 389, 392, 433, 565, 572, 577, 643, 675], "q = (0, 0, 1/2)": [78, 90, 103, 119, 148, 159, 164, 207, 223, 228, 259, 283, 318, 324, 350, 353, 360, 372, 499, 502, 513, 607, 656, 700], "q = (1/2, 1/2, 0)": [78, 90, 103, 106, 133, 156, 157, 207, 226, 235, 239, 273, 301, 312, 358, 359, 371, 382, 497, 499, 508, 609, 658, 696], "q = (1/2, 0, 1/2)": [80, 94, 114, 135, 139, 148, 174, 180, 200, 224, 249, 280, 291, 323, 339, 345, 406, 434, 461, 567, 568, 572, 634, 664], "q = (1/2, 1/2, 1/2)": [81, 94, 114, 117, 143, 144, 183, 187, 199, 234, 246, 278, 293, 322, 333, 343, 413, 430, 460, 567, 570, 574, 635, 662], "q = (0, 1/2, 1/2)": [86, 92, 105, 117, 148, 153, 161, 198, 217, 237, 264, 277, 310, 316, 340, 349, 383, 385, 500, 501, 513, 607, 655, 691], "q = (1/2, 0, 0)": [88, 99, 103, 120, 140, 156, 159, 208, 226, 235, 246, 274, 307, 310, 354, 356, 372, 392, 496, 499, 525, 609, 654, 684]}, "dispersion_cm-1": {"(ζ, 0, 0)": {"ζ = 0": [0, 0, 0, 120, 140, 164, 182, 211, 212, 220, 265, 281, 319, 332, 335, 338, 390, 393, 411, 495, 566, 630, 658, 682], "ζ = 1/8*": [31, 34, 38, 122, 137, 162, 185, 209, 214, 222, 264, 277, 313, 331, 337, 346, 385, 400, 413, 499, 561, 628, 658, 682], "ζ = 1/4*": [59, 65, 72, 122, 136, 156, 181, 210, 219, 224, 259, 273, 304, 327, 343, 353, 379, 400, 433, 509, 548, 621, 656, 683], "ζ = 3/8*": [80, 89, 96, 118, 140, 153, 168, 211, 225, 228, 252, 274, 301, 319, 350, 355, 374, 395, 464, 520, 527, 613, 655, 683], "ζ = 1/2": [88, 99, 103, 120, 140, 156, 159, 208, 226, 235, 246, 274, 307, 310, 354, 356, 372, 392, 496, 499, 525, 609, 654, 684]}, "(0, ζ, 0)": {"ζ = 0": [0, 0, 0, 120, 140, 178, 197, 207, 212, 218, 252, 279, 315, 319, 332, 338, 384, 390, 422, 495, 566, 574, 658, 719], "ζ = 1/8*": [5, 18, 49, 120, 135, 182, 189, 209, 212, 216, 253, 280, 313, 318, 330, 338, 386, 390, 424, 506, 566, 574, 656, 714], "ζ = 1/4*": [25, 35, 91, 121, 125, 167, 190, 209, 209, 214, 257, 282, 311, 318, 326, 338, 388, 390, 428, 533, 565, 573, 650, 702], "ζ = 3/8*": [46, 52, 111, 117, 130, 139, 190, 204, 207, 216, 261, 288, 305, 319, 324, 337, 389, 392, 432, 562, 566, 572, 645, 685], "ζ = 1/2": [56, 61, 108, 116, 124, 141, 185, 205, 206, 218, 263, 294, 299, 318, 326, 337, 389, 392, 433, 565, 572, 577, 643, 675]}, "(0, 0, ζ)": {"ζ = 0": [0, 0, 0, 120, 140, 160, 193, 207, 212, 218, 248, 309, 319, 332, 332, 338, 384, 390, 396, 495, 574, 617, 658, 702], "ζ = 1/8*": [26, 29, 48, 122, 136, 159, 193, 202, 210, 228, 247, 306, 320, 329, 334, 340, 381, 386, 407, 498, 569, 615, 658, 702], "ζ = 1/4*": [50, 56, 91, 125, 125, 156, 187, 204, 208, 238, 249, 298, 321, 326, 339, 344, 375, 380, 432, 504, 555, 612, 657, 701], "ζ = 3/8*": [69, 79, 110, 123, 130, 155, 177, 207, 214, 236, 255, 289, 319, 324, 345, 349, 366, 375, 466, 510, 532, 609, 656, 700], "ζ = 1/2": [78, 90, 103, 119, 148, 159, 164, 207, 223, 228, 259, 283, 318, 324, 350, 353, 360, 372, 499, 502, 513, 607, 656, 700]}}, "density_of_states": {"bin_width_cm-1": 40, "percent_of_modes": [1, 4, 10, 11, 6, 11, 6, 8, 11, 6, 4, 2, 4, 4, 3, 3, 6, 2, 0]}, "mean_frequency_cm-1": 316, "mean_frequency_by_element_cm-1": {"Cu": 209, "Ge": 309, "F": 334}, "debye_temperature_of_the_mean_frequency_K": 605, "widest_gap_cm-1": 0, "zero_point_energy_meV_per_atom": 58.7, "vibrational_free_energy_meV_per_atom": {"50 K": 58, "100 K": 57, "200 K": 46, "298 K": 27, "600 K": -68, "1000 K": -251}, "vibrational_entropy_J_per_K_mol_atoms": {"50 K": 1.6, "100 K": 5.8, "200 K": 14.7, "298 K": 22.0, "600 K": 37.4, "1000 K": 49.7}, "isochoric_heat_capacity_J_per_K_mol_atoms": {"50 K": 3.5, "100 K": 9.1, "200 K": 16.5, "298 K": 20.1, "600 K": 23.5, "1000 K": 24.4}, "isochoric_specific_heat_at_298_K_J_per_g_K": 0.642, "mean_on_site_force_constant_N_per_m": {"Cu": 215, "Ge": 575, "F": 161}, "rms_displacement_along_one_axis_at_298_K_Å": null, "rms_displacement_along_one_axis_at_0_K_Å": {"Cu": 0.043, "Ge": 0.037, "F": 0.063}, "rms_displacement_by_axis_at_298_K_Å": null}, "ground_state": {"method": "r²SCAN", "program": "dft", "energy_above_hull_meV_per_atom": 0, "magnetic_order": "antiferromagnetic"}, "notes_on_the_results": {"notes": ["The zone's boundary is listed only where a wave doubles the cell. The softest mode there has 40% of its kinetic energy on F, 31% on Ge and 28% on Cu, and moves the atoms mostly along a.", "The spectrum has no gap wider than 6 cm⁻¹.", "In the interpolation, a few waves near zero frequency give 16% of the atoms' mass-weighted mean square displacement when warm. So the displacements at 298 K are unsettled and may be far off, and those at 0 K and the sums at 50 to 200 K are less sure than the rest.", "The forces are those of its calculated antiferromagnetic order at 0 K.", "The remaining notes are on the crystal's structure and ground state.", "Without a U, the gap in r²SCAN of a compound with moments on an open d shell can be several times too narrow."]}, "run_times": {"this_property": ["r²SCAN single point, 124 runs (spin-polarised): from 12 s (16 atoms, 144 k-points) to 52 s (32 atoms, 72 k-points) on 16 vCPUs, summing to 50 min.", "PBEsol+U single point, 4 runs (16 atoms, spin-polarised): from 10 s (32 k-points, light settings) to 14 s (60 k-points) on 4 vCPUs (AMD EPYC), summing to 48 s.", "PBEsol+U single point (16 atoms, 224 k-points, spin-polarised): 15 s on 16 vCPUs (AMD EPYC).", "PBEsol+U search for the lowest filling of the orbitals, 2 runs (16 atoms, 18 k-points, spin-polarised, light settings): 5 to 31 s each on 4 vCPUs (AMD EPYC).", "PBEsol+U relaxation (16 atoms, 60 k-points, spin-polarised, 7 steps): 15 s on 16 vCPUs (AMD EPYC).", "PBEsol+U single point with band energies, 3 runs (16 atoms, 224 k-points, spin-polarised): from 16 s (bands at 60 k-points) to 25 s (bands at 177 k-points) on 16 vCPUs (AMD EPYC), summing to 59 s.", "PBEsol+U DFPT permittivity and Born charges with their ground state (16 atoms, 60 k-points, further k-points of its own for the field's response, spin-polarised): 26 s on 16 vCPUs (AMD EPYC).", "phonopy, phonon spectrum and thermal properties from given force constants (8 atoms): 4 s on 4 vCPUs (AMD EPYC).", "phonopy, phonon density of states from given force constants (8 atoms): 3 s on 4 vCPUs (AMD EPYC).", "phonopy, phonon dispersion from given force constants (8 atoms): 1 s on 4 vCPUs (AMD EPYC).", "Together these used 14 vCPU-hours."]}}